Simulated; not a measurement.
{"formula": "Ac2AlRhO6", "space_group": "Fm-3m", "property": "orbital make-up of the electronic states", "method": {"name": "r²SCAN, with Löwdin's projections of the states", "program": "our DFT code", "known_error": "In our tests on 61 crystals, our DFT code and VASP agreed within 0.05 eV on a centre and 1 point on a share nine times in ten, but another choice of orbitals often changes a share by 10 to 60% of itself, and typically moves a centre by 0.1 eV, or by 0.3 for an early metal's d and 0.7 for a metal's p."}, "notes": ["Our DFT code projects the states on free atoms' orbitals, made orthogonal by Löwdin's method, and our own script averages over energy, so counts and shares are approximate.", "A shell's centre is the mean energy of the middle 80% of its filled states, over all its element's atoms, and its marks are the means around their 10% and 90% points. Its count includes its share of the bonds, so a formally empty shell has one too.", "What a shell has below the lowest energy that is counted, as in the 2s bands of N, O and F, is left out, so its count can be short.", "Energies are from the valence-band top, and states are counted down to −12 eV. A shell may have gaps between its marks, so its centre is a mean and needn't be a level. Weight in a distant band can pull a mark far out, and the centre too.", "The shares of the highest filled and the lowest empty state are means over any states that are degenerate with them. Those within 0.3 eV can differ, since a flatter band nearby can outweigh that state.", "The rest of the states lies in shells that aren't named, such as most elements' outer s, or in no orbital, as between the atoms. Most metals' empty p shells aren't projected on, so their neighbours' counts and shares take in part of that weight.", "The d shell of Ac is wide enough to take in part of the neighbours' states, so its weight in the filled states can be too high.", "The f shell of Ac is empty in the free atom, so its count is mixed in from other states, and its weight in the filled states depends much on the projection.", "The values leave out spin–orbit coupling.", "The remaining notes are on the crystal's structure and ground state.", "In our tests on compounds of Rh, Ir, Pd, Pt or Au with oxygen or a halogen, the gap in r²SCAN was typically 30 to 50% narrower than HSE06's, which may itself be too wide."], "values": {"filled_shells": {"Al 3p": {"electrons_per_atom": 0.6, "centre_eV": -5.52, "lower_mark_eV": -6.4, "upper_mark_eV": -2.9}, "Rh 4d": {"electrons_per_atom": 7.2, "centre_eV": -2.65, "lower_mark_eV": -6.1, "upper_mark_eV": -0.2}, "Ac 6d": {"electrons_per_atom": 1.0, "centre_eV": -4.05, "lower_mark_eV": -6.0, "upper_mark_eV": -1.6}, "Ac 5f": {"electrons_per_atom": 0.4, "centre_eV": -3.63, "lower_mark_eV": -6.4, "upper_mark_eV": -1.4}, "O 2p": {"electrons_per_atom": 4.9, "centre_eV": -3.69, "lower_mark_eV": -6.2, "upper_mark_eV": -1.5}}, "shares_within_0.3_eV_of_the_valence_band_top_percent": {"Rh 4d": 56, "O 2p": 39, "Ac 6d": 2, "Ac 5f": 1, "the rest": 1}, "shares_within_0.3_eV_of_the_conduction_band_bottom_percent": {"Rh 4d": 63, "O 2p": 17, "Ac 5f": 1, "Al 3p": 1, "the rest": 18}, "shares_of_the_highest_filled_state_percent": {"Rh 4d": 56, "O 2p": 40, "Ac 5f": 2, "Ac 6d": 1, "the rest": 1}, "shares_of_the_lowest_empty_state_percent": {"Rh 4d": 65, "O 2p": 13, "Ac 5f": 1, "the rest": 21}}, "structure": {"cell": {"a": 7.857}, "sites": [["Al", "4a", 0, 0, 0], ["Rh", "4b", 0.5, 0.5, 0.5], ["Ac", "8c", 0.25, 0.25, 0.25], ["O", "24e", 0.2413, 0, 0]], "relaxed_in": "r²SCAN", "starting_structure": "a calculated one from the Alexandria database"}, "ground_state": {"method": "r²SCAN", "program": "our DFT code", "energy_above_hull_meV_per_atom": 8, "magnetic_order": "none"}, "run_times": {"this_property": ["Our DFT code, r²SCAN single point with density of states (10 atoms, 6×6×6 k-mesh, 12×12×12 k-mesh for the density of states): 26 s on 4 vCPUs (Intel Xeon)."]}}